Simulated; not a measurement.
{"formula": "Rb2Co3Se4", "space_group": "Fmmm", "property": "electric field gradients and quadrupole couplings", "method": {"name": "r²SCAN+rVV10", "program": "dft", "known_error": "In our tests on 74 crystals, none a known magnet or with a U, 83 quadrupole couplings lay typically 10% from the measured ones, but small ones can be far off, and in four salts with nearly degenerate d orbitals Fe's Mössbauer splittings were mostly 1.6 to 3 times too large."}, "notes": ["The gradients are for atoms at rest. Vzz is the tensor's principal value of largest size. A coupling is the size of eQVzz/h, for the isotope's tabulated quadrupole moment Q (Stone, IAEA, INDC(NDS)-0833, 2021). A site's number counts its element's sites in the structure's order.", "The gradients are those of the magnetic state, whose order, uneven filling of the orbitals or slight distortion can give a site a gradient or an asymmetry that the structure's symmetry forbids. Where it makes a site's atoms differ, the largest is given. An NQR line leaves out the hyperfine field of that order, which would split it.", "The remaining notes are on the crystal's structure and ground state.", "Without a U, the gap in r²SCAN+rVV10 of a compound with moments on an open d shell can be several times too narrow.", "r²SCAN+rVV10 can choose the wrong magnetic order, or give one to a crystal that really has none."], "caution": "The crystal's structure or ground state is in some doubt; see the notes after the results.", "values": {"sites": {"Rb": {"Vzz_1e21_V_per_m2": -2.75, "asymmetry": 0.4, "isotope": "87Rb", "quadrupole_coupling_size_MHz": 8.88, "highest_NQR_line_MHz": 4.56}, "Co1": {"Vzz_1e21_V_per_m2": 7.84, "asymmetry": 0.53, "Vzz_axis": "along b", "isotope": "59Co", "quadrupole_coupling_size_MHz": 79.6, "highest_NQR_line_MHz": 16.6}, "Co2": {"Vzz_1e21_V_per_m2": 8.44, "asymmetry": 0.35, "Vzz_axis": "at 42° to its shortest bond (to Se)", "isotope": "59Co", "quadrupole_coupling_size_MHz": 85.8, "highest_NQR_line_MHz": 18.1}, "Se": {"Vzz_1e21_V_per_m2": -6.94, "asymmetry": 0.1}}}, "structure": {"cell": {"a": 5.959, "b": 10.229, "c": 13.994}, "sites": [["Rb", "8i", 0, 0, 0.3432], ["Co", "4a", 0, 0, 0], ["Co", "8e", 0.25, 0.25, 0], ["Se", "16m", 0, 0.1669, 0.112]], "relaxed_in": "r²SCAN+rVV10", "starting_structure": "a calculated one from the Alexandria database"}, "ground_state": {"method": "r²SCAN+rVV10", "program": "dft", "energy_above_hull_meV_per_atom": 67, "magnetic_order": "antiferromagnetic", "kind_of_order_is_decided_in_this_method": false}, "notes_on_the_results": {"notes": ["By Löwdin's projections, Co1's d orbitals hold 7.88 electrons, and dxy + dx²−y² − (dxz + dyz)/2 − dz² is +0.48, with z along the axis of Vzz; Co2's d orbitals hold 7.88 electrons, and dxy + dx²−y² − (dxz + dyz)/2 − dz² is +0.50, with z along the axis of Vzz. These counts move charge from anions to cations, so they compare only between sites with like neighbours, and to about 0.03 electron. A positive imbalance makes Vzz more positive, but uneven p orbitals, which aren't counted, often outweigh it.", "The remaining notes are on the crystal's structure and ground state.", "The crystal lies 67 meV per atom above another structure of this formula, one built by analogy with a form of Rb₂Mn₃Se₄, in space group Ibam.", "The magnetic order is undecided, since the lowest states are too close to rank with confidence.", "The gap depends on the order: in r²SCAN+rVV10 and on the same k-points, another state, with a net moment of 3.0 μB per formula unit, has a gap that is 0.15 eV narrower."]}, "run_times": {"this_property": ["r²SCAN+rVV10 single point with electric field gradients (18 atoms, 96 k-points, spin-polarised): 42 s on 16 vCPUs (Intel Xeon).", "r²SCAN+rVV10 single point (18 atoms, 96 k-points, spin-polarised): 45 s on 16 vCPUs (Intel Xeon).", "Together these used 23 vCPU-minutes."]}}